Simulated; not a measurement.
{"formula": "C30H46", "space_group": "P-1", "property": "spin–orbit splittings at the band edges", "method": {"name": "r²SCAN with spin–orbit coupling", "program": "dft", "known_error": "In our tests on 11 semiconductors with no atom heavier than tellurium, r²SCAN's split-off energies were typically 5% under the measured ones (in Carrier and Wei, arXiv:cond-mat/0403409), while its gaps are usually too narrow, and its spin splittings have had only one test against measurement (Sakano et al., arXiv:1205.3005)."}, "notes": ["The bands, and so the gap, were made self-consistent with spin–orbit coupling, with no atom moved.", "The crystal has an inversion, which with time reversal keeps every level twofold, so no band's spins are split.", "Coordinates of k are in the reciprocal axes of the conventional cell.", "The remaining notes are on the crystal's structure and ground state.", "In a crystal of molecules, the gap in r²SCAN+rVV10 was typically 35 to 45% narrower than by G₀W₀ in our tests."], "structure": {"cell": {"a": 5.928, "b": 9.823, "c": 10.393, "alpha": 90.46, "beta": 95.21, "gamma": 105.98}, "sites": [["C", "2i", 0.0335, 0.4539, 0.3758], ["C", "2i", 0.0568, 0.3953, 0.2441], ["C", "2i", 0.0543, 0.8297, 0.9633], ["C", "2i", 0.1269, 0.6306, 0.5473], ["C", "2i", 0.1572, 0.2667, 0.2542], ["C", "2i", 0.1546, 0.7025, 0.9741], ["C", "2i", 0.1652, 0.5891, 0.4245], ["C", "2i", 0.1806, 0.2085, 0.1209], ["C", "2i", 0.1789, 0.644, 0.8413], ["C", "2i", 0.2, 0.114, 0.7], ["C", "2i", 0.2593, 0.2703, 0.7408], ["C", "2i", 0.3444, 0.6865, 0.3475], ["C", "2i", 0.4107, 0.8432, 0.3905], ["C", "2i", 0.4236, 0.0661, 0.6993], ["C", "2i", 0.4302, 0.3619, 0.6541], ["H", "2i", 0.0322, 0.8675, 0.0593], ["H", "2i", 0.0402, 0.184, 0.3067], ["H", "2i", 0.037, 0.6196, 0.0262], ["H", "2i", 0.0779, 0.0491, 0.7629], ["H", "2i", 0.0993, 0.305, 0.7388], ["H", "2i", 0.1091, 0.0986, 0.6018], ["H", "2i", 0.1804, 0.4765, 0.1938], ["H", "2i", 0.1806, 0.917, 0.9207], ["H", "2i", 0.2266, 0.7349, 0.5856], ["H", "2i", 0.2511, 0.1166, 0.1303], ["H", "2i", 0.2469, 0.5511, 0.8505], ["H", "2i", 0.2523, 0.879, 0.3946], ["H", "2i", 0.2662, 0.6807, 0.2469], ["H", "2i", 0.3097, 0.2894, 0.073], ["H", "2i", 0.3094, 0.7241, 0.7937], ["H", "2i", 0.3283, 0.2965, 0.3122], ["H", "2i", 0.3261, 0.7315, 0.0315], ["H", "2i", 0.3393, 0.2845, 0.8414], ["H", "2i", 0.3453, 0.355, 0.5551], ["H", "2i", 0.3808, 0.9541, 0.6692], ["H", "2i", 0.4734, 0.4733, 0.6851], ["H", "2i", 0.5018, 0.8573, 0.4885], ["H", "2i", 0.4874, 0.9245, 0.2022]], "relaxed_in": "r²SCAN+rVV10", "starting_structure": "a measured one from the Crystallography Open Database"}, "values": {"r²SCAN_gap_without_the_coupling_eV": 4.49, "r²SCAN_gap_with_the_coupling_eV": 4.49, "valence_top_at": "zone-boundary point k = (0.5, 0, −0.5)", "conduction_bottom_at": "zone-boundary point k = (0, 0.5, −0.5)", "valence_spin_splitting_meV": 0, "valence_spin_splitting_coefficient_α_eV_Å": 0, "conduction_spin_splitting_meV": 0, "conduction_spin_splitting_coefficient_α_eV_Å": 0}, "ground_state": {"method": "r²SCAN+rVV10", "program": "dft", "energy_above_hull_meV_per_atom": 60, "magnetic_order": "none"}, "notes_on_the_results": {"notes": ["Without the coupling, neither edge is a threefold level that lies clear of the other bands, so no split-off energy is given."]}, "run_times": {"this_property": ["r²SCAN single point, 2 runs (76 atoms): 9 s (20 k-points) and 19 s (84 k-points) on 16 vCPUs (AMD EPYC).", "r²SCAN single point with band energies, 3 runs (76 atoms, 20 k-points): from 16 s (bands at 45 k-points) to 37 s (bands at 111 k-points) on 16 vCPUs (AMD EPYC), summing to 79 s.", "r²SCAN+SOC single point with band energies (76 atoms, 20 k-points, with a search for the band edges over many further k-points): 27 s on 16 vCPUs (AMD EPYC).", "Together these used 36 vCPU-minutes."]}}